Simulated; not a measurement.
{"material": "amorphous La₀.₈Al₀.₂O₁.₂₉N₀.₁₄ on 4H-SiC", "family": "amorphous insulators on GaN and silicon carbide", "design": {"channel": "4H-SiC", "host": "La", "guest": "Al", "share": 0.2, "nitrogen": 0.1}, "what": "one cell of amorphous La₀.₈Al₀.₂O₁.₂₉N₀.₁₄", "formula": "Al8La32N6O51", "method": "Quenched from the melt with the learned potential PET-MAD, which also gave the vibrations, and relaxed with its cell in r²SCAN (our DFT code). The gap with vibrations is from one snapshot, so its difference from the gap at rest is noisy. A gap is at Γ. It passes over one filled level for every 20 anions, and up to as many empty ones that are spread over fewer than ten atoms. The optical permittivity is from r²SCAN in VASP.", "check_against_measurements": {"summary": "Barriers for holes were compared with 18 photoemission values from three groups, mostly of simple oxides on GaN. A change of insulator within one group's values was 0.63 eV off, against 1.03 eV for predicting no change, but among the metal oxides alone it was hardly better than predicting no change. Barriers for electrons failed the same check (1.6 eV off, no better than no change), and oxynitrides, the interface's own dipole and the other properties are unchecked.", "properties": {"barrier for holes": {"bar": "missed, with an error in a change of 0.63 eV, where 0.5 was allowed and predicting no change gives 1.03", "least_change_taken_as_resolved": "0.65 eV"}}, "failed": {"barrier for electrons": "an error in a change of 1.63 eV, against a bar of 0.50 and 1.60 for predicting no change"}}, "known_limit": "Against 12 measured cases on GaN and SiC, ten of this method's conduction edges were within about 0.8 eV, as often high as low. MgO's was about 3 eV too low, and that of an oxide of Al and Ti 1.5 eV too high. So a change in the barrier for electrons between insulators was no better than predicting none.", "caveats": ["By our own rule, a cell is partly crystallised if its cations' strongest Bragg peak is over half a perfect crystal's. Glassy ones have 0.15 to 0.4 of it, and some lie between.", "The hybrid's gaps of these glasses can miss those of real films by about 2 eV either way. Silica's is 9.9 eV against a measured 8.9 (Afanas'ev and Stesmans, 2000), and MgO's barriers on GaN are 2.3 eV for holes and 0.1 for electrons, against a measured 1.2 and 2.8 (Supardan and colleagues, 2019)."], "quench_ps": 13.8, "partly_crystallised": false, "density_g_cm3": 5.535, "optical_permittivity_zz": 4.107, "gap_ev": {"r2scan": 2.883, "hse06": 3.669, "dielectric_dependent_pbe0": 4.342, "dielectric_dependent_pbe0_with_vibrations": 4.355}, "cations": {"Al": {"anions_around": 4.0, "median_bond_angstrom": 1.776}, "La": {"anions_around": 6.094, "median_bond_angstrom": 2.459}}, "largest_force_left_ev_angstrom": 0.042, "structure_from_learned_potential": {"lattice_angstrom": [[11.777, 0.0, 0.0], [0.0, 11.777, 0.0], [0.0, 0.0, 11.777]], "sites_fractional": [["O", 0.7786, 0.541, 0.0153], ["O", 0.555, 0.602, 0.0469], ["O", 0.0113, 0.4715, 0.3098], ["O", 0.3918, 0.4755, 0.2059], ["Al", 0.9458, 0.6716, 0.6696], ["La", 0.7015, 0.7486, 0.9827], ["O", 0.7819, 0.2467, 0.8236], ["Al", 0.5793, 0.2118, 0.3561], ["La", 0.2077, 0.4981, 0.2877], ["O", 0.4383, 0.1802, 0.3956], ["O", 0.6084, 0.3601, 0.0586], ["La", 0.9265, 0.6021, 0.1617], ["O", 0.9934, 0.1384, 0.2004], ["O", 0.8967, 0.7691, 0.0391], ["O", 0.9559, 0.7473, 0.2892], ["Al", 0.667, 0.3031, 0.1825], ["La", 0.1673, 0.1342, 0.288], ["O", 0.3582, 0.2725, 0.6388], ["La", 0.1258, 0.8103, 0.3767], ["La", 0.8441, 0.4484, 0.8317], ["O", 0.2002, 0.3146, 0.2105], ["O", 0.1152, 0.0889, 0.6715], ["La", 0.3869, 0.2941, 0.1047], ["N", 0.8148, 0.3126, 0.2202], ["La", 0.434, 0.3881, 0.797], ["La", 0.2765, 0.1114, 0.8946], ["La", 0.6259, 0.9581, 0.2051], ["O", 0.9747, 0.6027, 0.8053], ["Al", 0.765, 0.4058, 0.3386], ["O", 0.6307, 0.4841, 0.8399], ["O", 0.9572, 0.0023, 0.9381], ["La", 0.9981, 0.3301, 0.1401], ["La", 0.2595, 0.6179, 0.6338], ["Al", 0.6383, 0.4911, 0.9892], ["La", 0.0192, 0.8032, 0.8889], ["La", 0.5083, 0.8995, 0.8368], ["La", 0.449, 0.411, 0.497], ["N", 0.6594, 0.7766, 0.7933], ["La", 0.345, 0.6098, 0.0552], ["O", 0.5178, 0.5945, 0.4402], ["O", 0.0657, 0.6498, 0.5775], ["La", 0.4802, 0.7888, 0.4343], ["La", 0.7911, 0.7328, 0.4067], ["La", 0.7639, 0.9091, 0.6719], ["La", 0.1694, 0.2919, 0.6329], ["O", 0.2308, 0.4525, 0.7345], ["O", 0.5819, 0.3244, 0.6238], ["O", 0.8808, 0.0818, 0.6264], ["O", 0.2518, 0.0183, 0.4217], ["O", 0.8272, 0.3501, 0.46], ["O", 0.1989, 0.908, 0.9183], ["N", 0.8269, 0.608, 0.5874], ["O", 0.1315, 0.9359, 0.2168], ["O", 0.7726, 0.5542, 0.3121], ["O", 0.4456, 0.5359, 0.6553], ["La", 0.9732, 0.4758, 0.5085], ["Al", 0.3966, 0.036, 0.4], ["O", 0.3289, 0.429, 0.9693], ["O", 0.9665, 0.3483, 0.9469], ["La", 0.2528, 0.9369, 0.6141], ["O", 0.2376, 0.4523, 0.4832], ["N", 0.6075, 0.365, 0.3238], ["O", 0.3706, 0.0265, 0.7444], ["O", 0.3324, 0.7899, 0.738], ["La", 0.4982, 0.1344, 0.6337], ["La", 0.95, 0.948, 0.1352], ["O", 0.3911, 0.7945, 0.9754], ["O", 0.2951, 0.1061, 0.1048], ["O", 0.602, 0.1677, 0.2068], ["O", 0.4394, 0.9466, 0.2887], ["O", 0.2868, 0.7692, 0.4944], ["O", 0.0402, 0.9277, 0.502], ["O", 0.0996, 0.5249, 0.096], ["O", 0.2804, 0.7169, 0.2154], ["O", 0.6709, 0.1456, 0.4529], ["O", 0.933, 0.8148, 0.7169], ["La", 0.1327, 0.4643, 0.8991], ["La", 0.7651, 0.2524, 0.6206], ["O", 0.4467, 0.9717, 0.525], ["O", 0.6349, 0.0457, 0.7521], ["N", 0.6241, 0.9422, 0.0097], ["La", 0.5696, 0.5641, 0.2536], ["O", 0.1552, 0.2521, 0.8399], ["La", 0.6399, 0.1506, 0.9334], ["La", 0.6315, 0.6225, 0.6628], ["La", 0.8572, 0.151, 0.3534], ["Al", 0.016, 0.062, 0.561], ["N", 0.4575, 0.2087, 0.9055], ["O", 0.6287, 0.7634, 0.2826], ["O", 0.9574, 0.3511, 0.6749], ["O", 0.2013, 0.6667, 0.899], ["Al", 0.279, 0.7898, 0.8754], ["O", 0.0354, 0.1692, 0.4545], ["O", 0.8109, 0.976, 0.2693], ["La", 0.9718, 0.164, 0.8282], ["La", 0.3064, 0.9042, 0.1325], ["O", 0.6564, 0.8003, 0.539]]}, "structure_after_r2scan": {"lattice_angstrom": [[12.154, -0.171, 0.1], [-0.171, 11.55, 0.227], [0.1, 0.227, 11.894]], "sites_fractional": [["O", 0.7766, 0.5465, 0.0002], ["O", 0.562, 0.6013, 0.0416], ["O", 0.0453, 0.5667, 0.3456], ["O", 0.3966, 0.4612, 0.2029], ["Al", 0.9481, 0.6707, 0.6855], ["La", 0.7112, 0.7527, 0.979], ["O", 0.788, 0.25, 0.8152], ["Al", 0.5983, 0.218, 0.3601], ["La", 0.2106, 0.488, 0.2842], ["O", 0.4607, 0.1906, 0.3945], ["O", 0.622, 0.3551, 0.0592], ["La", 0.9283, 0.5973, 0.168], ["O", 0.98, 0.1228, 0.2152], ["O", 0.9008, 0.7658, 0.0373], ["O", 0.9392, 0.7688, 0.2734], ["Al", 0.6897, 0.3127, 0.1817], ["La", 0.1554, 0.1145, 0.3032], ["O", 0.361, 0.2728, 0.6451], ["La", 0.1049, 0.771, 0.3831], ["La", 0.8482, 0.4551, 0.8293], ["O", 0.1929, 0.2978, 0.2153], ["O", 0.1016, 0.0808, 0.6693], ["La", 0.3814, 0.2841, 0.1039], ["N", 0.8346, 0.3433, 0.2166], ["La", 0.4282, 0.389, 0.7958], ["La", 0.2773, 0.1046, 0.8904], ["La", 0.6125, 0.9655, 0.1962], ["O", 0.9944, 0.6078, 0.8173], ["Al", 0.7731, 0.4186, 0.339], ["O", 0.623, 0.4757, 0.8388], ["O", 0.9627, 0.0041, 0.9453], ["La", 0.0049, 0.3055, 0.122], ["La", 0.2611, 0.6142, 0.6206], ["Al", 0.6409, 0.4903, 0.9836], ["La", 0.0172, 0.8187, 0.8876], ["La", 0.5123, 0.9043, 0.8458], ["La", 0.4466, 0.4066, 0.4939], ["N", 0.6534, 0.7775, 0.7958], ["La", 0.3585, 0.6052, 0.0538], ["O", 0.4809, 0.5903, 0.4108], ["O", 0.0579, 0.6607, 0.5829], ["La", 0.4709, 0.7873, 0.4303], ["La", 0.776, 0.7682, 0.3763], ["La", 0.7544, 0.9083, 0.6643], ["La", 0.175, 0.2878, 0.6282], ["O", 0.2328, 0.4548, 0.735], ["O", 0.5843, 0.3263, 0.6166], ["O", 0.8731, 0.0714, 0.5922], ["O", 0.2693, 0.0754, 0.4506], ["O", 0.8337, 0.3555, 0.4567], ["O", 0.1948, 0.9041, 0.9277], ["N", 0.8328, 0.5716, 0.6443], ["O", 0.1294, 0.921, 0.2282], ["O", 0.7762, 0.5711, 0.3145], ["O", 0.4483, 0.5435, 0.6463], ["La", 0.9709, 0.4824, 0.5212], ["Al", 0.4011, 0.0494, 0.4015], ["O", 0.325, 0.4244, 0.9714], ["O", 0.9714, 0.3411, 0.9362], ["La", 0.2461, 0.9372, 0.607], ["O", 0.2407, 0.4428, 0.4844], ["N", 0.6268, 0.3719, 0.3198], ["O", 0.3709, 0.0149, 0.7437], ["O", 0.2872, 0.778, 0.7371], ["La", 0.4945, 0.1315, 0.6295], ["La", 0.9464, 0.937, 0.1475], ["O", 0.3866, 0.8004, 0.9689], ["O", 0.2906, 0.0987, 0.0967], ["O", 0.64, 0.169, 0.221], ["O", 0.4238, 0.9583, 0.2875], ["O", 0.2796, 0.7765, 0.4843], ["O", 0.0589, 0.9315, 0.4885], ["O", 0.0786, 0.4944, 0.1137], ["O", 0.2777, 0.6957, 0.2091], ["O", 0.6761, 0.1475, 0.4626], ["O", 0.9186, 0.8154, 0.7201], ["La", 0.1357, 0.4673, 0.8983], ["La", 0.761, 0.2532, 0.619], ["O", 0.4493, 0.9679, 0.5183], ["O", 0.6363, 0.0555, 0.7413], ["N", 0.6286, 0.9527, 0.0049], ["La", 0.5692, 0.5607, 0.2471], ["O", 0.1583, 0.2431, 0.8393], ["La", 0.6394, 0.1639, 0.9234], ["La", 0.6364, 0.6155, 0.6719], ["La", 0.854, 0.1475, 0.3618], ["Al", 0.0143, 0.0567, 0.5538], ["N", 0.4576, 0.2084, 0.9063], ["O", 0.6125, 0.7695, 0.2744], ["O", 0.9784, 0.3406, 0.6717], ["O", 0.2055, 0.6584, 0.9352], ["Al", 0.2696, 0.7857, 0.8817], ["O", 0.0316, 0.1717, 0.4488], ["O", 0.7912, 0.9592, 0.2796], ["La", 0.9756, 0.169, 0.8224], ["La", 0.2921, 0.8952, 0.1363], ["O", 0.6578, 0.7869, 0.5341]]}, "run_times": ["r²SCAN and HSE06 on the channel's crystal in our DFT code (8 atoms): 8 s on 16 vCPUs (Intel Xeon).", "melt, quench and vibrations of the glass with PET-MAD, 6 runs (97 atoms): 1,445 to 1,793 s each on 4 vCPUs (AMD EPYC).", "r²SCAN relaxation of the glass in our DFT code, 6 runs (97 atoms): 278 to 640 s each on 16 vCPUs (AMD EPYC, Intel Xeon).", "levels of the glass in our DFT code, once with HSE06 and twice with dielectric-dependent PBE0, 6 runs (97 atoms): 256 to 972 s each on 16 vCPUs (AMD EPYC, Intel Xeon).", "melt and quench of the insulator on the channel with PET-MAD, 10 runs (267 atoms): 594 to 1,360 s each on 16 vCPUs (AMD EPYC, Intel Xeon).", "r²SCAN relaxation of the stack in our DFT code, 10 runs (363 atoms): 257 to 464 s each on 16 vCPUs (AMD EPYC, Intel Xeon)."]}